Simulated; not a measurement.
{"formula": "BaAgBi", "space_group": "P6_3/mmc", "property": "surface energy and work function", "of": {"face": "(1 0 -1 2)", "termination": "AgBi, with 2 Ba at 0.52 Å beneath it as cut"}, "method": {"name": "r²SCAN+rVV10 on a slab", "program": "dft", "known_error": "In our r²SCAN tests, work functions were 0.2 eV too low on average and up to 0.7 (37 faces of 16 crystals), and five elements' mean surface energies within 21% of measurement; compounds' are untested."}, "notes": ["The surface stress is rough: in our test on one face of a metal, it went from 0.8 to 1.9 N/m with the mesh and the thickness.", "The cut breaks 9.6 Ba–Ag (3.67 Å), 9.6 Ba–Bi (3.67 Å) and 3.2 Ag–Bi (2.86 Å) bonds per nm², for the two new faces together.", "The slab is bare and stoichiometric. A learned potential (PET-OMat) chose its cut and starting positions, from which r²SCAN+rVV10 relaxed it. A reconstruction may have been missed, and no other thickness was tried.", "The values leave out spin–orbit coupling."], "caution": "The crystal's structure or ground state is in some doubt; see the notes after the results.", "values": {"surface_energy_J_per_m2": 0.7, "work_function_eV": 3.42, "tensile_surface_stress_averaged_over_directions_N_per_m": 0.2, "outer_atoms_move_out_from_slab_middle_A": {"Ag": -0.4, "Bi": -0.01}}, "structure": {"cell": {"a": 4.956, "c": 9.218}, "sites": [["Ba", "2a", 0, 0, 0], ["Ag", "2c", "1/3", "2/3", 0.25], ["Bi", "2d", "1/3", "2/3", 0.75]], "relaxed_in": "r²SCAN+rVV10", "starting_structure": "a measured one from the Crystallography Open Database", "slab": {"atoms": 30, "thickness_A": 15.7, "surface_cell": {"a": 4.96, "b": 12.6, "gamma": 90.0}}}, "ground_state": {"method": "r²SCAN+rVV10", "program": "dft", "energy_above_hull_meV_per_atom": 0, "magnetic_order": "none"}, "notes_on_the_results": {"notes": ["The remaining notes are on the crystal's structure and ground state.", "The ground state's bands, in r²SCAN+rVV10, touch or overlap only slightly, and that functional can close a real gap."]}, "run_times": {"this_property": ["The learned potential PET-OMat, first guess at the structure, which DFT may not use (6 atoms): 6 s on 4 vCPUs (Intel Xeon).", "The learned potential PET-OMat, screening and relaxations of candidate slabs, 4 runs (at most 112 atoms): from 22 s (1 face) to 5.0 min (13 faces) on 16 vCPUs (AMD EPYC), summing to 6.9 min.", "r²SCAN+rVV10 relaxation in a fixed cell, 3 runs (cell with vacuum): from 37 s (24 atoms, 32 k-points, 4 steps) to 94 s (30 atoms, 24 k-points, 10 steps) on 16 vCPUs (AMD EPYC), summing to 3.1 min.", "r²SCAN+rVV10 single point, 4 runs: from 24 s (12 atoms, 616 k-points) to 50 s (24 atoms, 66 k-points, cell with vacuum) on 16 vCPUs (AMD EPYC), summing to 2.7 min.", "r²SCAN+rVV10 single point, 2 runs (6 atoms): 58 s (1,056 k-points) and 84 s (1,155 k-points) on 4 vCPUs (AMD EPYC).", "r²SCAN+rVV10 single point with band energies (24 atoms, 66 k-points, bands at 18 k-points, cell with vacuum): 55 s on 16 vCPUs (AMD EPYC).", "Together these used 3.8 vCPU-hours.", "These runs were for 3 cuts of its faces together."]}}